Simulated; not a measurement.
{"material": "amorphous SiO₂/largely crystalline HfO₂ with an oxide layer of Bi, at 3.6×10¹⁴ cations/cm²", "family": "thinner and thicker dipole layers between amorphous silica and largely crystalline hafnia", "design": {"dopant": "Bi", "codopant": null, "share": 50, "cations": 4}, "added_cations_1e14_per_cm2": {"Bi": 3.63}, "method": "Learned potentials made this structure. NEP89 quenched the two films, and PET-MAD relaxed them, and then, with every mass set to 25 u, melted the middle of the stack at 5000 K, held it at 3200 K for 4.5 ps, cooled it to 1400 K in 9 ps and then to 100 K, and relaxed it. r²SCAN at 500 eV (PAW, Γ point, dipole correction) then relaxed it for up to 12 steps, towards 0.12 eV/Å. Atoms tagged 0 stayed where the potentials put them, and those tagged 2 moved as one body. The undoped stacks' and crystalline oxides' values were calculated beforehand in the DFT code, with the same PAW files. A threshold shift is the vacuum step of a blank, which is the same stack with a layer of HfO₂, less this stack's. The blank's layer has as many cations as this one. What HSE06 adds to the blank is taken from a blank with eight. No cell was tested for whether bonds still join the silica to the hafnia.", "check_against_measurements": "At this dose the method failed its check. With La, Al and Y, mean shifts from the blank were 0.165 V off, where predicting no shift gives 0.166, though the three came out in the measured order. From the stack with no layer, which wasn't the check's zero, they were 0.05 V off. The measured values were interpolated or scaled from other doses, and the other elements and quantities are unchecked at this one. No measured shift was compared for Bi.", "limits": "There is no silicon channel, gate metal or fixed charge, and the layer was put at the interface by hand. The potentials have no explicit long-range electrostatics. PET-MAD's energies favour large dipoles more than r²SCAN's do, so it probably exaggerates differences between layers. The slab's free faces can set its gap. The melt's height is fixed by an assumed volume for each oxide, which the added thickness mostly repeats.", "note": "This is one small glass. Its step scatters from glass to glass by 0.6 to 1.2 V, depending on the layer, so only the mean of many is a prediction. A state's shares are as the DFT code divides it among the atoms, and another division would give other shares.", "zero_of_the_shifts": "The blank only adds HfO₂ to HfO₂, which should shift nothing, yet its vacuum step lies 0.21 ± 0.05 V from that of the stack with no layer, for an unknown cause. So the zero of these shifts is unsure by about that much, and those from the blank were mostly more negative than the measured ones.", "threshold_shift_of_all_cells_V": {"mean": -0.483, "standard_error": 0.069, "cells": 128, "mean_from_the_stack_with_no_layer": -0.269}, "r2SCAN": {"vacuum_step_hafnia_less_silica_eV": -2.051, "slab_gap_eV": 3.49, "highest_filled_state_shares": {"O": 0.93, "Si": 0.03, "Hf": 0.0, "Bi": 0.03}, "lowest_empty_state_shares": {"O": 0.46, "Si": 0.0, "Hf": 0.1, "Bi": 0.44}, "threshold_shift_V": 1.092, "largest_force_left_eV_per_angstrom": 0.049, "dopants": {"Bi": {"effective_coordination_number": 3.83, "oxygen_bond_angstrom": 2.198, "share_of_its_oxygens_on_Si": 0.44, "share_of_its_oxygens_on_Hf": 0.78}}, "Si_O_Si_bridges": 41, "oxygens_on_one_Si": 14, "O_O_bonds": 0}, "structure_from_the_learned_potentials": {"cell_angstrom": [10.5, 10.5, 28.0], "elements": "O O O Si O O Si Si O O O O O O Si O O Si Si O O O Si O O Si Si Si Si O O O Si Si O O O O O O O O O Si O Si O O O O O O Si Si Si O Si O Si O Si O O Si O Si Si O O O O O O O Hf O O O Hf O O O Hf O O O O Hf Hf Hf O Hf Hf Hf O Hf Hf O Hf O Hf Hf O O O Hf Hf O O O O O Hf O O O Hf O O O Hf Hf O Hf O Hf Hf O O O O O O O O O Hf O O O O O O O O Bi O O O O Bi Bi Bi O", "tags": "0010101110110011100001100000111101010111100011001100110001111111000011002121222112111212221121211121112122122111121222122221211111122211222212121111111111", "positions_angstrom": [[1.993, 1.491, 8.78], [4.124, 2.274, 7.383], [1.998, 9.318, 12.214], [9.264, 4.665, 5.859], [8.729, 8.504, 9.733], [5.684, 2.677, 5.352], [4.501, 10.058, 9.433], [4.42, 2.472, 10.725], [8.668, 0.119, 10.684], [8.797, 4.752, 7.413], [3.754, 5.388, 13.192], [0.838, 5.596, 9.184], [2.145, 7.383, 7.843], [10.11, 0.345, 8.535], [6.431, 4.6, 10.761], [1.754, 3.366, 13.991], [3.525, 3.407, 9.697], [0.971, 0.713, 7.773], [4.201, 2.12, 5.777], [4.209, 0.537, 5.415], [8.827, 8.846, 5.868], [3.224, 0.244, 14.406], [8.799, 10.048, 9.103], [0.707, 1.694, 6.49], [6.186, 9.282, 5.848], [2.077, 8.446, 6.61], [9.853, 7.606, 6.178], [4.667, 9.713, 6.236], [4.824, 0.292, 14.211], [2.964, 7.043, 11.178], [7.658, 4.84, 11.801], [6.758, 4.73, 9.172], [0.854, 7.152, 8.808], [8.326, 4.775, 13.29], [7.365, 2.613, 7.482], [5.888, 3.095, 10.995], [4.688, 10.034, 7.824], [3.097, 9.4, 9.829], [3.665, 2.499, 12.13], [0.904, 8.17, 10.051], [5.753, 9.858, 15.18], [10.065, 7.369, 7.805], [2.804, 2.816, 5.204], [7.881, 3.848, 8.4], [4.592, 1.072, 9.969], [5.766, 9.052, 11.918], [1.689, 9.894, 7.215], [1.978, 3.761, 7.481], [9.765, 8.395, 12.277], [5.228, 5.636, 11.041], [3.549, 8.567, 5.935], [7.71, 10.076, 7.872], [2.258, 8.502, 10.875], [10.168, 6.907, 12.855], [2.926, 2.761, 8.35], [8.186, 3.61, 5.186], [1.425, 3.113, 6.096], [5.59, 9.218, 10.306], [8.662, 9.05, 11.288], [7.329, 8.807, 12.155], [4.221, 6.446, 11.998], [8.902, 6.241, 13.7], [5.249, 10.384, 12.686], [0.206, 3.357, 14.515], [9.304, 6.249, 5.442], [7.235, 2.443, 5.86], [7.643, 9.903, 6.261], [7.726, 0.898, 5.57], [8.927, 3.4, 9.569], [1.019, 7.165, 13.734], [0.268, 4.088, 5.525], [0.856, 7.983, 5.627], [8.139, 4.943, 22.762], [9.108, 8.522, 19.157], [1.594, 3.19, 22.386], [8.866, 3.236, 17.126], [8.136, 1.444, 22.758], [0.123, 10.191, 21.001], [9.509, 8.44, 21.287], [3.438, 7.987, 14.886], [5.014, 7.753, 12.545], [0.121, 3.192, 20.999], [2.012, 9.151, 14.19], [9.012, 10.33, 17.14], [9.228, 4.993, 19.14], [2.846, 10.198, 20.803], [4.033, 8.405, 19.243], [1.595, 10.191, 22.388], [1.595, 6.69, 22.382], [6.846, 6.69, 22.39], [7.167, 4.26, 14.327], [5.367, 5.184, 17.226], [4.261, 8.443, 21.284], [2.838, 10.04, 18.674], [2.889, 8.443, 22.754], [7.772, 10.332, 18.769], [7.878, 6.845, 18.516], [6.662, 8.753, 18.125], [6.842, 3.19, 22.387], [3.749, 1.314, 19.175], [7.626, 3.21, 18.729], [10.332, 4.884, 17.43], [0.446, 1.442, 22.814], [4.066, 4.382, 15.722], [2.89, 4.94, 22.752], [9.509, 1.441, 21.287], [10.228, 1.554, 17.299], [5.698, 8.445, 22.814], [5.371, 3.19, 20.996], [0.64, 9.061, 15.626], [9.227, 1.511, 19.155], [1.105, 0.228, 17.868], [3.7, 3.403, 13.873], [2.848, 6.692, 20.798], [4.032, 6.826, 17.055], [5.374, 6.693, 21.0], [4.256, 1.44, 21.287], [0.448, 4.944, 22.812], [6.598, 6.665, 16.782], [8.097, 10.191, 20.803], [6.844, 10.191, 22.386], [9.507, 4.941, 21.287], [8.14, 8.441, 22.76], [5.243, 8.533, 16.597], [0.448, 8.438, 22.813], [2.867, 6.794, 18.729], [10.415, 8.773, 17.392], [6.727, 5.092, 18.808], [0.146, 4.668, 15.471], [3.92, 9.842, 17.095], [6.25, 3.363, 16.975], [8.096, 6.691, 20.804], [0.124, 6.69, 20.992], [5.697, 4.941, 22.811], [6.68, 1.443, 18.721], [0.864, 3.113, 17.999], [4.26, 4.941, 21.282], [5.695, 1.44, 22.813], [2.842, 3.187, 20.799], [2.888, 1.443, 22.762], [4.068, 5.029, 19.034], [8.093, 3.195, 20.802], [1.516, 8.3, 18.529], [5.376, 10.192, 20.994], [5.162, 1.926, 14.465], [2.991, 3.105, 18.368], [9.54, 3.62, 13.363], [10.375, 5.829, 11.689], [9.483, 6.853, 17.24], [10.422, 1.977, 15.312], [7.174, 2.448, 15.352], [0.211, 4.161, 10.484], [2.473, 6.083, 15.204], [1.638, 5.675, 17.608]]}, "structure_after_r2SCAN": {"cell_angstrom": [10.5, 10.5, 28.0], "elements": "O O O Si O O Si Si O O O O O O Si O O Si Si O O O Si O O Si Si Si Si O O O Si Si O O O O O O O O O Si O Si O O O O O O Si Si Si O Si O Si O Si O O Si O Si Si O O O O O O O Hf O O O Hf O O O Hf O O O O Hf Hf Hf O Hf Hf Hf O Hf Hf O Hf O Hf Hf O O O Hf Hf O O O O O Hf O O O Hf O O O Hf Hf O Hf O Hf Hf O O O O O O O O O Hf O O O O O O O O Bi O O O O Bi Bi Bi O", "tags": "0010101110110011100001100000111101010111100011001100110001111111000011002121222112111212221121211121112122122111121222122221211111122211222212121111111111", "positions_angstrom": [[1.993, 1.491, 8.78], [4.124, 2.274, 7.383], [1.837, 9.435, 12.172], [9.264, 4.665, 5.859], [8.619, 8.574, 9.78], [5.684, 2.677, 5.352], [4.443, 10.12, 9.422], [4.323, 2.523, 10.74], [8.591, 0.24, 10.637], [8.797, 4.752, 7.413], [3.591, 5.471, 13.071], [0.859, 5.607, 9.225], [2.145, 7.383, 7.843], [10.11, 0.345, 8.535], [6.293, 4.682, 10.696], [1.429, 3.529, 13.938], [3.495, 3.46, 9.676], [0.971, 0.713, 7.773], [4.201, 2.12, 5.777], [4.209, 0.537, 5.415], [8.827, 8.846, 5.868], [2.898, 0.436, 14.32], [8.777, 10.092, 9.097], [0.707, 1.694, 6.49], [6.186, 9.282, 5.848], [2.077, 8.446, 6.61], [9.853, 7.606, 6.178], [4.667, 9.713, 6.236], [4.499, 0.479, 14.144], [2.897, 7.203, 11.151], [7.511, 5.005, 11.714], [6.69, 4.692, 9.125], [0.854, 7.152, 8.808], [8.093, 4.947, 13.223], [7.365, 2.613, 7.482], [5.751, 3.203, 11.089], [4.688, 10.034, 7.824], [3.002, 9.538, 9.81], [3.446, 2.56, 12.086], [0.83, 8.227, 10.006], [5.367, 10.093, 15.2], [10.065, 7.369, 7.805], [2.804, 2.816, 5.204], [7.881, 3.848, 8.4], [4.579, 1.135, 9.975], [5.621, 9.151, 11.95], [1.689, 9.894, 7.215], [1.978, 3.761, 7.481], [9.616, 8.564, 12.281], [5.106, 5.754, 10.919], [3.549, 8.567, 5.935], [7.71, 10.076, 7.872], [2.157, 8.629, 10.835], [9.965, 7.048, 12.789], [2.926, 2.761, 8.35], [8.186, 3.61, 5.186], [1.425, 3.113, 6.096], [5.476, 9.246, 10.332], [8.509, 9.21, 11.295], [7.198, 9.075, 12.22], [4.136, 6.542, 11.934], [8.695, 6.404, 13.632], [4.976, 10.462, 12.669], [-0.106, 3.529, 14.494], [9.304, 6.249, 5.442], [7.235, 2.443, 5.86], [7.643, 9.903, 6.261], [7.726, 0.898, 5.57], [8.905, 3.431, 9.595], [0.805, 7.322, 13.68], [0.268, 4.088, 5.525], [0.856, 7.983, 5.627], [7.467, 5.221, 22.719], [8.53, 8.78, 19.104], [0.923, 3.468, 22.343], [8.362, 3.502, 17.059], [7.465, 1.722, 22.714], [-0.548, 10.47, 20.958], [8.838, 8.719, 21.244], [3.154, 8.17, 14.835], [4.971, 7.792, 12.567], [-0.55, 3.471, 20.956], [1.703, 9.322, 14.134], [8.496, 10.588, 17.074], [8.633, 5.278, 19.076], [2.174, 10.476, 20.76], [3.442, 8.673, 19.21], [0.924, 10.47, 22.345], [0.924, 6.968, 22.339], [6.174, 6.969, 22.347], [6.904, 4.476, 14.245], [4.846, 5.4, 17.214], [3.59, 8.721, 21.241], [2.294, 10.304, 18.604], [2.218, 8.721, 22.711], [7.209, 10.566, 18.69], [7.322, 7.094, 18.472], [6.105, 8.983, 18.084], [6.171, 3.469, 22.344], [3.141, 1.596, 19.125], [7.073, 3.442, 18.664], [9.771, 5.158, 17.367], [-0.225, 1.72, 22.771], [3.66, 4.572, 15.648], [2.218, 5.219, 22.709], [8.838, 1.72, 21.244], [9.707, 1.808, 17.294], [5.027, 8.723, 22.771], [4.7, 3.468, 20.953], [0.287, 9.207, 15.576], [8.622, 1.783, 19.11], [0.57, 0.486, 17.806], [3.385, 3.562, 13.776], [2.176, 6.971, 20.755], [3.497, 7.032, 17.052], [4.702, 6.971, 20.957], [3.585, 1.719, 21.244], [-0.223, 5.222, 22.769], [6.062, 6.88, 16.746], [7.426, 10.47, 20.76], [6.173, 10.47, 22.343], [8.836, 5.22, 21.244], [7.468, 8.72, 22.717], [4.708, 8.74, 16.511], [-0.223, 8.717, 22.77], [2.29, 7.062, 18.698], [9.886, 9.019, 17.274], [6.141, 5.322, 18.799], [-0.205, 4.831, 15.457], [3.368, 10.036, 17.022], [5.816, 3.636, 16.885], [7.424, 6.97, 20.761], [-0.548, 6.969, 20.949], [5.026, 5.219, 22.768], [6.117, 1.683, 18.606], [0.258, 3.385, 18.088], [3.589, 5.219, 21.239], [5.024, 1.719, 22.77], [2.171, 3.465, 20.756], [2.217, 1.721, 22.719], [3.457, 5.27, 19.023], [7.422, 3.473, 20.759], [0.955, 8.563, 18.444], [4.704, 10.471, 20.951], [4.845, 2.114, 14.377], [2.378, 3.395, 18.321], [9.277, 3.773, 13.307], [10.209, 5.972, 11.639], [8.932, 7.109, 17.17], [10.061, 2.185, 15.326], [6.823, 2.692, 15.301], [0.132, 4.239, 10.541], [2.115, 6.263, 15.184], [1.078, 5.892, 17.628]]}, "run_times": ["melt and quench of 2 cells with the learned potential PET-MAD, 64 runs (154 atoms): 1,754 to 5,091 s each on 4 vCPUs (AMD EPYC, Intel Xeon).", "r²SCAN relaxation, 128 runs (154 atoms): 95 to 1,143 s each on 16 vCPUs (AMD EPYC, Intel Xeon).", "HSE06 single point, 4 runs (154 atoms): 344 to 1,081 s each on 16 vCPUs (AMD EPYC, Intel Xeon)."]}